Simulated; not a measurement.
{"formula": "Ga2Si2O7", "space_group": "C2/m", "property": "relaxed structure and formation energy", "method": {"name": "r²SCAN", "program": "dft", "known_error": "On oxides and halides in our tests, it missed measured formation enthalpies by 0.07 eV per atom and volumes by 1% on average. Its competing phases and elements may have used one too. Put on one zero, their energies agreed within 0.13 meV per atom in nine of ten, but about one magnetic run in fifty ended in another state."}, "notes": ["A learned potential took the relaxation's first steps, and DFT finished it. No distortion of lower symmetry was looked for, except any that an order of spins or orbitals brings, so the crystal may be unstable against one.", "The hull is built from a list of measured and predicted phases of these elements, in the same method. Most of those were relaxed by a learned potential and then loosely by DFT, which in a few left the potential's cell as it was.", "A label such as O1 counts that element's sites, in the structure's order.", "The formation energy is relative to α-Ga, diamond Si and O₂ molecules.", "The gap in r²SCAN is typically 20 to 30% too narrow, by our tests."], "caution": "Some of these results are doubtful; see the notes after them.", "values": {"formation_energy_eV_per_atom": -2.536, "energy_above_hull_meV_per_atom": 60, "cohesive_energy_eV_per_atom": 5.71, "band_gap_eV": 4.56, "gap_is_direct": true, "least_direct_gap_eV": 4.56, "density_g_per_cm3": 4.47, "volume_Å3_per_atom": 10.39, "magnetic_order": "none", "dimensions_of_bonding": 3, "is_polar": false, "nearest_neighbours_Å": {"Si–O": 1.59, "Ga–O": 1.92}, "neighbours": {"Ga": "6 O (2 at 1.92, 2 at 1.97 and 2 at 2.17 Å)", "Si": "4 O (1 at 1.59, 2 at 1.63 and 1 at 1.64 Å) [SiO₄ tetrahedron, angles 102 to 114°]", "O1": "2 Si at 1.59 Å (180° apart)", "O2": "1 Si at 1.64 Å and 2 Ga at 1.97 Å", "O3": "1 Si at 1.63 Å and 2 Ga at 1.92 and 2.17 Å"}, "shortest_distances_of_other_pairs_Å": {"Ga–Ga": 3.05, "Si–Si": 3.18, "Ga–Si": 3.24}, "lowest_mixture_of_other_formulas": [{"formula": "SiO2", "space_group": "P3_221", "share_of_atoms": 0.545, "formation_energy_eV_per_atom": -3.021, "structure_is_from": "the Materials Project"}, {"formula": "Ga2O3", "space_group": "C2/m", "share_of_atoms": 0.455, "formation_energy_eV_per_atom": -2.087, "structure_is_from": "the Materials Project"}], "energy_above_that_mixture_meV_per_atom": 60}, "structure": {"cell": {"a": 6.279, "b": 8.074, "c": 4.669, "beta": 105.13}, "sites": [["Ga", "4g", 0, 0.3111, 0], ["Si", "4i", 0.2248, 0, 0.4043], ["O", "2c", 0, 0, 0.5], ["O", "4i", 0.4077, 0, 0.7284], ["O", "8j", 0.2305, 0.1667, 0.2092]], "relaxed_in": "r²SCAN", "before_relaxation": {"source": "a calculated one from the Alexandria database", "space_group": "C2/m", "cell": {"a": 6.301, "b": 8.212, "c": 4.716, "beta": 104.58}, "sites": [["Ga", "4g", 0, 0.3107, 0], ["Si", "4i", 0.2263, 0, 0.403], ["O", "2c", 0, 0, 0.5], ["O", "4i", 0.4085, 0, 0.7269], ["O", "8j", 0.2316, 0.1663, 0.2088]]}}, "notes_on_the_results": {"notes": ["In a separate calculation of its elastic constants at 0 K, a strain lowered the structure's energy, so it came out mechanically unstable. These values are for it undistorted.", "Another structure of this formula, one from Alexandria in space group P2_1/c, lies 28 meV per atom below the crystal. That structure has a formation energy of −2.564 eV per atom and 11.0 Å³ per atom, and is listed with 22 atoms in its primitive cell. On its own mesh of k-points, that structure's gap is 4.6 eV in r²SCAN.", "The relaxed crystal is itself among the listed phases, one built by analogy with a form of In₂Si₂O₇.", "No moments survive from a start with parallel spins.", "The band gap is direct, at Γ."]}, "run_times": {"relaxation_and_ground_state": ["The learned potential PET-MAD, first guess at the structure, which DFT may not use (11 atoms): 12 s on 4 vCPUs (AMD EPYC).", "r²SCAN single point, 2 runs (11 atoms): 9 s (80 k-points, spin-polarised) and 14 s (360 k-points) on 4 vCPUs.", "r²SCAN relaxation (11 atoms, 80 k-points, 7 steps): 9 s on 4 vCPUs (Intel Xeon).", "r²SCAN single point with band energies (11 atoms, 80 k-points, bands at 177 k-points): 5 s on 16 vCPUs (AMD EPYC).", "r²SCAN single point with band energies (11 atoms, 80 k-points, bands at 5 k-points): 8 s on 4 vCPUs (Intel Xeon).", "Together these used 4.8 vCPU-minutes."]}}